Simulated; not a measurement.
{"formula": "CsSe2", "space_group": "C2/c", "property": "orbital make-up of the electronic states", "method": {"name": "r²SCAN+rVV10, with Löwdin's projections of the states", "program": "our DFT code", "known_error": "In our tests on 61 crystals, our DFT code and VASP agreed within 0.05 eV on a centre and 1 point on a share nine times in ten, but another choice of orbitals often changes a share by 10 to 60% of itself, and typically moves a centre by 0.1 eV, or by 0.3 for an early metal's d and 0.7 for a metal's p."}, "notes": ["Our DFT code projects the states on free atoms' orbitals, made orthogonal by Löwdin's method, and our own script averages over energy, so counts and shares are approximate.", "A shell's centre is the mean energy of the middle 80% of its filled states, over all its element's atoms, and its marks are the means around their 10% and 90% points. Its count includes its share of the bonds, so a formally empty shell has one too.", "Energies are from the Fermi level, and states are counted down to −17 eV. A shell may have gaps between its marks, so its centre is a mean and needn't be a level. Weight in a distant band can pull a mark far out, and the centre too.", "Densities of states are of both spins, and are converged to about 5%, except beside narrow peaks and in dips. Those at the Fermi level are averaged over about 0.1 eV, so beside a steep edge they take in its tail.", "The empty d shell of Cs isn't projected on, though those of Ca, Sr and Ba are. So the other atoms' figures take in part of that weight, and can read up to about a fifth higher than they would beside one of those three.", "The rest of the states lies in shells that aren't named, such as most elements' outer s, or in no orbital, as between the atoms. Most metals' empty p shells aren't projected on, so their neighbours' counts and shares take in part of that weight.", "These states are calculated without spin–orbit coupling, which would split Cs 5p and Se 4p."], "structure": {"cell": {"a": 7.104, "b": 7.102, "c": 8.805, "beta": 108.15}, "sites": [["Cs", "4e", 0, 0.0888, 0.25], ["Se", "8f", 0.0656, 0.4223, 0.9066]], "relaxed_in": "r²SCAN+rVV10", "starting_structure": "a calculated one from the Alexandria database"}, "values": {"filled_shells": {"Cs 5p": {"electrons_per_atom": 6.0, "centre_eV": -8.7, "lower_mark_eV": -8.9, "upper_mark_eV": -8.6}, "Se 4p": {"electrons_per_atom": 4.4, "centre_eV": -2.79, "lower_mark_eV": -6.5, "upper_mark_eV": -0.8}}, "states_at_the_fermi_level_per_eV_per_atom": 0.057, "mean_states_per_eV_per_atom_in_ranges_from_the_fermi_level": {"−1.5 to 0 eV": 0.62, "−0.3 to 0 eV": 0.09, "0 to 0.3 eV": 0.1, "0 to 1.5 eV": 0.19}, "shares_at_the_fermi_level_percent": {"Se 4p": 91, "the rest": 9}, "states_at_the_fermi_level_per_eV_per_atom_of_its_element": {"Se 4p": 0.078}}, "ground_state": {"method": "r²SCAN+rVV10", "program": "our DFT code", "energy_above_hull_meV_per_atom": 10, "magnetic_order": "none"}, "notes_on_the_results": {"notes": ["Within 1.5 eV of the Fermi level the density of states, per eV and atom and averaged over about 0.1 eV, is highest (1.07) at −1.30 eV. It stays above half of that from −1.48 to −0.48 eV. Within 1.5 eV of the Fermi level it is lowest (0.044) at −0.05 eV."]}, "run_times": {"this_property": ["Our DFT code, r²SCAN+rVV10 single point with density of states (6 atoms, 245 k-points, 1,568-point k-mesh for the density of states): 35 s on 16 vCPUs (Intel Xeon)."]}}